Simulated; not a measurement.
{"formula": "Ti2Mn2Ir2ZnAl", "space_group": "P-4m2", "property": "electric field gradients and quadrupole couplings", "method": {"name": "r²SCAN", "program": "dft", "known_error": "These runs use the DFT code's usual PAW data, as the ground state did."}, "notes": ["The gradients are for atoms at rest. Vzz is the tensor's principal value of largest size. A coupling is the size of eQVzz/h, for the isotope's tabulated quadrupole moment Q (Stone, IAEA, INDC(NDS)-0833, 2021). A site's number counts its element's sites in the structure's order.", "Spin–orbit coupling is left out, which can move the gradients at and beside Ir. In our tests it moved some heavy elements' by next to nothing, and Bi's in Bi₂Se₃ by over half.", "The gradients are those of the magnetic state, whose order, uneven filling of the orbitals or slight distortion can give a site a gradient or an asymmetry that the structure's symmetry forbids. Where it makes a site's atoms differ, the largest is given. An NQR line leaves out the hyperfine field of that order, which would split it.", "The remaining notes are on the crystal's structure and ground state.", "r²SCAN can give a metal moments that are too large, or that the real one lacks, and can choose the wrong order."], "caution": "Some of these results are doubtful; see the notes after them.", "values": {"sites": {"Ti1": {"Vzz_1e21_V_per_m2": -0.93, "asymmetry": 0.13, "isotope": "49Ti", "quadrupole_coupling_size_MHz": 5.56, "highest_NQR_line_MHz": 1.19}, "Ti2": {"Vzz_1e21_V_per_m2": -0.23, "asymmetry": 0.51, "isotope": "49Ti", "quadrupole_coupling_size_MHz": 1.4, "highest_NQR_line_MHz": 0.292}, "Mn": {"Vzz_1e21_V_per_m2": -0.57, "asymmetry": 0.92, "isotope": "55Mn", "quadrupole_coupling_size_MHz": 4.52, "highest_NQR_line_MHz": 1.21}, "Ir": {"Vzz_1e21_V_per_m2": -2.95, "asymmetry": 0.38, "Vzz_axis": "along c", "isotope": "191Ir", "quadrupole_coupling_size_MHz": 58.1, "highest_NQR_line_MHz": 29.8}, "Zn": {"Vzz_1e21_V_per_m2": -0.47, "asymmetry": 0.25, "isotope": "67Zn", "quadrupole_coupling_size_MHz": 1.37, "highest_NQR_line_MHz": 0.407}, "Al": {"Vzz_1e21_V_per_m2": -0.45, "asymmetry": 0.19, "isotope": "27Al", "quadrupole_coupling_size_MHz": 1.6, "highest_NQR_line_MHz": 0.478}}}, "structure": {"cell": {"a": 4.408, "c": 5.903}, "sites": [["Ti", "1a", 0, 0, 0], ["Ti", "1c", 0.5, 0.5, 0.5], ["Mn", "2g", 0, 0.5, 0.2431], ["Ir", "2g", 0, 0.5, 0.7433], ["Zn", "1b", 0.5, 0.5, 0], ["Al", "1d", 0, 0, 0.5]], "relaxed_in": "r²SCAN", "starting_structure": "a calculated one from the Open Quantum Materials Database"}, "ground_state": {"method": "r²SCAN", "program": "dft", "energy_above_hull_meV_per_atom": 27, "magnetic_order": "antiferromagnetic"}, "notes_on_the_results": {"notes": ["By Löwdin's projections in the DFT code, Ir's d orbitals hold 8.13 electrons, and dxy + dx²−y² − (dxz + dyz)/2 − dz² is +0.02, with z along the axis of Vzz. These counts move charge from anions to cations, so they compare only between sites with like neighbours, and to about 0.03 electron. A positive imbalance makes Vzz more positive, but uneven p orbitals, which aren't counted, often outweigh it.", "The gradient at Ir is less sure than the known error says.", "At Ti1, Ti2, Mn, Zn and Al, a coarser mesh of k-points may change the gradient by up to a quarter, or by 0.04 × 10²¹ V/m² where it is small.", "Where the asymmetry is near 1, Vzz's sign and axis say little."]}, "run_times": {"this_property": ["r²SCAN single point with electric field gradients (16 atoms, 800 k-points, spin-polarised): 3.5 min on 16 vCPUs (Intel Xeon).", "r²SCAN single point with electric field gradients on a coarser k-mesh as a check (16 atoms, 432 k-points, spin-polarised): 2.6 min on 16 vCPUs (Intel Xeon).", "r²SCAN single point (16 atoms, 8×8×8 k-mesh, spin-polarised): 61 s on 16 vCPUs (AMD EPYC).", "Together these used 1.9 vCPU-hours."]}}